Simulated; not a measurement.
{"formula": "Cr2SiO4", "space_group": "Fddd", "property": "electric field gradients and quadrupole couplings", "method": {"name": "r²SCAN+U (U = 1 eV on Cr)", "program": "dft", "known_error": "In our tests on 74 crystals, none a known magnet or with a U, 83 quadrupole couplings lay typically 10% from the measured ones, but small ones can be far off, and in four salts with nearly degenerate d orbitals Fe's Mössbauer splittings were mostly 1.6 to 3 times too large."}, "notes": ["The gradients are for atoms at rest. Vzz is the tensor's principal value of largest size. A coupling is the size of eQVzz/h, for the isotope's tabulated quadrupole moment Q (Stone, IAEA, INDC(NDS)-0833, 2021).", "The gradients are those of the magnetic state, whose order, uneven filling of the orbitals or slight distortion can give a site a gradient or an asymmetry that the structure's symmetry forbids. Where it makes a site's atoms differ, the largest is given. An NQR line leaves out the hyperfine field of that order, which would split it.", "The remaining notes are on the crystal's structure and ground state.", "In our tests on oxides, the gap in r²SCAN with a U missed measured ones by 0.5 eV on average, and was about as often too wide as too narrow.", "r²SCAN+U can choose the wrong magnetic order, or give one to a crystal that really has none."], "caution": "Some of these results are doubtful; see the notes after them.", "structure": {"origin_choice": 2, "cell": {"a": 5.686, "b": 9.687, "c": 11.179}, "sites": [["Cr", "16f", 0.125, 0.4827, 0.125], ["Si", "8a", 0.125, 0.125, 0.125], ["O", "32h", 0.0434, 0.2706, 0.4509]], "relaxed_in": "r²SCAN+U (U = 1 eV on Cr)", "starting_structure": "a measured one from the Crystallography Open Database"}, "values": {"sites": {"Cr": {"Vzz_1e21_V_per_m2": -2.52, "asymmetry": 0.98, "isotope": "53Cr", "quadrupole_coupling_size_MHz": 9.15, "highest_NQR_line_MHz": 5.26}, "Si": {"Vzz_1e21_V_per_m2": 1.81, "asymmetry": 0.37}, "O": {"Vzz_1e21_V_per_m2": -5.42, "asymmetry": 0.54, "Vzz_axis": "at 87° to its shortest bond (to Si)", "isotope": "17O", "quadrupole_coupling_size_MHz": 3.35, "highest_NQR_line_MHz": 0.956}}}, "ground_state": {"method": "r²SCAN+U", "program": "dft", "energy_above_hull_meV_per_atom": 90, "magnetic_order": "antiferromagnetic"}, "notes_on_the_results": {"notes": ["By Löwdin's projections, O's p orbital along the axis of Vzz holds 1.81 electrons, and the two across it 1.68 each on average. These counts move charge from anions to cations, so they compare only between sites with like neighbours, and to about 0.03 electron. In our tests an imbalance of under 0.2 electron followed the gradient poorly.", "Where the asymmetry is near 1, Vzz's sign and axis say little.", "The remaining notes are on the crystal's structure and ground state.", "The lowest calculated mixture of competing phases rests on the fitted energy of Cr, with which that metal's compounds are usually off by 0.1 eV for each of its atoms, and seldom by over 0.3. Alloys and other metal-rich compounds of Cr are left out in r²SCAN+U, and one of them might lower the mixture.", "The electrons with a U may settle in several states, and this is the lowest that a search found in this cell."]}, "run_times": {"this_property": ["r²SCAN+U single point with electric field gradients (14 atoms, 240 k-points, spin-polarised): 19 s on 16 vCPUs (AMD EPYC).", "r²SCAN+U single point (14 atoms, 240 k-points, spin-polarised): 18 s on 16 vCPUs (AMD EPYC).", "Together these used 9.9 vCPU-minutes."]}}